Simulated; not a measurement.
{"formula": "BaSnO3", "space_group": "Pm-3m", "property": "relaxed structure and ground state", "method": {"name": "PBE", "program": "dft", "in_general": "The crystal is relaxed with density functional theory in a plane-wave PAW code, using PBE, a GGA functional, with spin. DFT starts from a learned potential's guess (PET-MAD or PET-OMat) where that lies near the starting structure, and from the starting structure too where the guess goes far. A few collinear magnetic orders are tried wherever a moment survives, and the relaxation keeps the starting symmetry unless such an order lowers it. All this is at 0 K, for perfectly ordered crystals, without zero-point energy, spin–orbit coupling, a Hubbard U or long-range dispersion forces."}, "values": {"volume_Å3_per_atom": 14.56, "density_g_per_cm3": 6.93, "formation_energy_eV_per_atom": -2.165, "band_gap_eV": 0.48, "least_direct_gap_eV": 0.97, "magnetic_order": "none"}, "structure": {"cell": {"a": 4.176}, "sites": [["Ba", "1a", 0, 0, 0], ["Sn", "1b", 0.5, 0.5, 0.5], ["O", "3c", 0, 0.5, 0.5]], "relaxed_in": "PBE", "starting_structure": "a measured one from the Crystallography Open Database", "before_relaxation": {"space_group": "Pm-3m", "cell": {"a": 4.108}, "sites": [["Ba", "1a", 0, 0, 0], ["Sn", "1b", 0.5, 0.5, 0.5], ["O", "3c", 0, 0.5, 0.5]]}}, "measured": ["Measured at an unlisted temperature: a = 4.108 Å (Megaw, Proceedings of the Physical Society, London 58, 133, 1946; COD 1538370). Cells that old were often given in kX units, and so may be 0.2% too short. The relaxed volume is 5.0% larger."], "notes_on_the_results": {"notes": ["Relaxed BaSnO₃: space group Pm-3m, 5 atoms in the primitive cell, 14.56 Å³ per atom, 6.93 g/cm³", "Neighbours: Ba has 12 O at 2.95 Å [BaO₁₂ cuboctahedron]. Sn has 6 O at 2.09 Å [SnO₆ octahedron]. O has 2 Sn at 2.09 Å (180° apart) and 4 Ba at 2.95 Å. The shortest Ba–Sn distance is 3.62 Å.", "Formation energy: −2.165 eV per atom, from bcc Ba (space group Im-3m), grey Sn (space group Fd-3m) and O₂ molecules.", "Magnetism: no moments survive from a start with parallel spins.", "Band gap (PBE): 0.48 eV, indirect, from R to Γ. The least direct gap is 0.97 eV, at Γ."]}, "run_times": {"this_calculation": ["PBE single point, 2 runs (5 atoms): 1 s (500 k-points) and 2 s (128 k-points, spin-polarised) on 4 vCPUs (Intel Xeon).", "PBE relaxation (5 atoms, 256 k-points, 5 steps): 3 s on 4 vCPUs (Intel Xeon).", "PBE single point with band energies, 2 runs (5 atoms, 500 k-points): 1 s (bands at 4 k-points) and 2 s (bands at 79 k-points) on 4 vCPUs (Intel Xeon).", "Together these used 36 vCPU-seconds."]}}